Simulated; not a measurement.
{"formula": "La2MoO5", "space_group": "I4/m", "property": "a calculation that gave no result", "of": {"calculation": "a slab", "settings": {"faces": 3, "most_electrons": 3000, "hybrid_electrons": 1650, "states": true, "thickness": 12, "hybrid": true}, "face": "(2 1 0)"}, "method": {"name": "a slab, for the crystal as relaxed in r²SCAN+U (U = 2.7 eV on Mo)", "program": "dft"}, "notes": ["The remaining notes are on the crystal's structure and ground state.", "The gap in r²SCAN+U may be too narrow, but a U on Mo or W can also open a gap in a crystal that is really a metal.", "r²SCAN+U can choose the wrong magnetic order, or give one to a crystal that really has none.", "A U can give moments to a compound with one d electron that really has none, as it does the metal SrVO₃, and VO₂, whose ions really pair."], "caution": "Some of these results are doubtful; see the notes after them.", "structure": {"cell": {"a": 8.944, "c": 6.094}, "sites": [["La", "8h", 0.109, 0.321, 0], ["Mo", "4e", 0, 0, 0.2985], ["O", "4d", 0, 0.5, 0.25], ["O", "16i", 0.0936, 0.8122, 0.2342]], "relaxed_in": "r²SCAN+U (U = 2.7 eV on Mo)", "starting_structure": "a calculated one from the Open Quantum Materials Database"}, "ground_state": {"method": "r²SCAN+U", "program": "dft", "energy_above_hull_meV_per_atom": 97, "magnetic_order": "antiferromagnetic"}, "notes_on_the_results": {"notes": ["Those differ slightly, which adds to the error of any difference between the runs, and can by itself fail a check.", "The slab of (2 1 0) gave no values. A run needed more time or memory than it was given.", "The remaining notes are on the crystal's structure and ground state.", "A U works against bonds between atoms of Mo or W, and favours moments in their place: in our tests with r²SCAN, it removed the pairs of MoO₂'s measured structure, and took the real La₂Mo₂O₇ from 9 to 67 meV per atom above the hull. This crystal has such bonds, so its energy above the hull is probably too high. Here such atoms have moments and lie near enough to bond, so those moments, the structure and any gap may be false."]}, "run_times": {"this_calculation": ["The learned potential PET-OMat, first guess at the structure, which DFT may not use (32 atoms): 9 s on 4 vCPUs (AMD EPYC).", "The learned potential PET-OMat, screening and relaxations of candidate slabs, 5 runs: from 9 s (at most 96 atoms) to 8.1 min (at most 200 atoms, 5 faces) on 16 vCPUs (AMD EPYC), summing to 21 min.", "r²SCAN+U relaxation in a fixed cell, 8 runs (spin-polarised, cell with vacuum): from 2.2 min (64 atoms, 6 k-points, 10 steps) to 5.7 min (96 atoms, 9 k-points, 9 steps) on 16 vCPUs (AMD EPYC), summing to 31 min.", "r²SCAN+U single point, 15 runs (spin-polarised): from 13 s (32 atoms, 3×3×3 k-mesh) to 4.4 min (96 atoms, 12 k-points, cell with vacuum) on 16 vCPUs (AMD EPYC), summing to 21 min.", "r²SCAN+U single point with band energies, 5 runs (spin-polarised): from 14 s (32 atoms, 18 k-points, bands at 1 k-point) to 9.9 min (96 atoms, 12 k-points, bands at 17 k-points, cell with vacuum) on 16 vCPUs (AMD EPYC), summing to 25 min.", "HSE06 single point with band energies (32 atoms, 18 k-points, bands at 6 k-points, spin-polarised): 98 s on 16 vCPUs (AMD EPYC).", "PBEsol+U single point (32 atoms, 6 k-points, spin-polarised): 15 s on 4 vCPUs (AMD EPYC).", "HSE06 single point (32 atoms, 18 k-points, spin-polarised): 13 min on 16 vCPUs (AMD EPYC).", "HSE06 single point, 4 runs (64 atoms, spin-polarised, cell with vacuum): from 3.4 min (4 k-points) to 10 min (6 k-points) on 16 vCPUs (AMD EPYC), summing to 21 min.", "r²SCAN+U relaxation in a fixed cell (64 atoms, 6 k-points, spin-polarised, cell with vacuum, 9 steps): 42 min on 16 vCPUs (AMD EPYC).", "r²SCAN+U relaxation in a fixed cell, with its SCF unconverged (192 atoms, 2 k-points, spin-polarised, cell with vacuum): 42 min on 32 vCPUs (Intel Xeon).", "r²SCAN+U relaxation in a fixed cell, out of memory, 2 runs (192 atoms, 2 k-points, spin-polarised, cell with vacuum): 40 to 57 s each on 32 vCPUs (AMD EPYC).", "Together these used 70 vCPU-hours."]}}